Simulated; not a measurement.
{"formula": "Pd8AuBi2", "space_group": "Imm2", "property": "orbital make-up of the electronic states", "method": {"name": "r²SCAN, with Löwdin's projections of the states", "program": "our DFT code", "known_error": "In our tests on 61 crystals, our DFT code and VASP agreed within 0.05 eV on a centre and 1 point on a share nine times in ten, but another choice of orbitals often changes a share by 10 to 60% of itself, and typically moves a centre by 0.1 eV, or by 0.3 for an early metal's d and 0.7 for a metal's p."}, "notes": ["Our DFT code projects the states on free atoms' orbitals, made orthogonal by Löwdin's method, and our own script averages over energy, so counts and shares are approximate.", "A shell's centre is the mean energy of the middle 80% of its filled states, over all its element's atoms, and its marks are the means around their 10% and 90% points. Its count includes its share of the bonds, so a formally empty shell has one too.", "Energies are from the Fermi level, and states are counted down to −12 eV, or −17 for Bi 6s and Bi 6p. A shell may have gaps between its marks, so its centre is a mean and needn't be a level. Weight in a distant band can pull a mark far out, and the centre too.", "Densities of states are of both spins, and are converged to about 5%, except beside narrow peaks and in dips. Those at the Fermi level are averaged over about 0.1 eV, so beside a steep edge they take in its tail.", "The rest of the states lies in shells that aren't named, such as most elements' outer s, or in no orbital, as between the atoms. Most metals' empty p shells aren't projected on, so their neighbours' counts and shares take in part of that weight.", "These states are calculated without spin–orbit coupling, which would split Au 5d and Bi 6p."], "values": {"filled_shells": {"Pd 4d": {"electrons_per_atom": 9.4, "centre_eV": -2.52, "lower_mark_eV": -4.6, "upper_mark_eV": -0.8}, "Au 5d": {"electrons_per_atom": 9.7, "centre_eV": -3.7, "lower_mark_eV": -4.9, "upper_mark_eV": -1.3}, "Bi 6s": {"electrons_per_atom": 1.7, "centre_eV": -11.42, "lower_mark_eV": -12.3, "upper_mark_eV": -4.1}, "Bi 6p": {"electrons_per_atom": 3.0, "centre_eV": -4.13, "lower_mark_eV": -5.8, "upper_mark_eV": -0.9}}, "states_at_the_fermi_level_per_eV_per_atom": 0.52, "mean_states_per_eV_per_atom_in_ranges_from_the_fermi_level": {"−1.5 to 0 eV": 1.45, "−0.3 to 0 eV": 0.53, "0 to 0.3 eV": 0.44, "0 to 1.5 eV": 0.36}, "shares_at_the_fermi_level_percent": {"Pd 4d": 60, "Bi 6p": 18, "Bi 6s": 4, "Au 5d": 3, "the rest": 15}, "states_at_the_fermi_level_per_eV_per_atom_of_its_element": {"Pd 4d": 0.43, "Au 5d": 0.15, "Bi 6s": 0.12, "Bi 6p": 0.51}}, "structure": {"cell": {"a": 4.408, "b": 12.781, "c": 6.773}, "sites": [["Pd", "2a", 0, 0, 0], ["Pd", "2b", 0, 0.5, 0.2104], ["Pd", "4d", 0, 0.1556, 0.7066], ["Pd", "4d", 0, 0.1929, 0.2189], ["Pd", "4d", 0, 0.3523, 0.9354], ["Au", "2a", 0, 0, 0.4203], ["Bi", "4d", 0, 0.3483, 0.4945]], "relaxed_in": "r²SCAN", "starting_structure": "a calculated one from the Alexandria database"}, "ground_state": {"method": "r²SCAN", "program": "our DFT code", "energy_above_hull_meV_per_atom": 60, "magnetic_order": "none"}, "notes_on_the_results": {"notes": ["Within 1.5 eV of the Fermi level the density of states, per eV and atom and averaged over about 0.1 eV, is highest (2.14) at −0.95 eV. Within 1.5 eV of the Fermi level it is lowest (0.29) at the upper end of that range.", "The remaining notes are on the crystal's structure and ground state.", "Another structure of this formula, one from Alexandria in space group C2/m, lies 26 meV per atom below the crystal."]}, "run_times": {"this_property": ["Our DFT code, r²SCAN single point with density of states (11 atoms, 9×9×9 k-mesh, 16×16×16 k-mesh for the density of states): 2.9 min on 16 vCPUs (Intel Xeon)."]}}